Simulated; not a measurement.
{"material": "amorphous Hf₇₄Ta₁₈Ge₈ oxide", "nominal_atomic_percent": {"Ge": 2.59, "Hf": 23.95, "O": 67.64, "Ta": 5.83}, "how_its_cells_were_made": "The learned potential PET-MAD-S 1.6 cooled 6 melts of about 101 atoms (starting temperature 4000 to 4500 K) at 89 to 98 K/ps, with its pressure corrected to DFT's, to 45% of their starting temperature, and then to 300 K in a few ps. VASP, in r²SCAN+rVV10 without spin, then relaxed each glass's atoms and volume at 0 K. Springs kept the hot anions from pairing. So fast a quench leaves more disorder than a real glass has, and the composition may really crystallise or unmix.", "cell": "Number 2 of 6. One cell's values scatter about the glass's.", "atoms_in_the_cell": {"Ge": 2, "Hf": 24, "O": 67, "Ta": 6}, "structure": {"method": "A learned potential's quench, last relaxed in r²SCAN+rVV10 by our DFT code.", "cubic_cell_side_angstrom": 10.711, "positions_angstrom": {"Ge": [[10.0, 4.7, 2.0], [3.89, 0.93, 0.55]], "Hf": [[8.85, 1.1, 10.08], [7.03, 4.87, 4.01], [8.0, 6.72, 0.89], [3.4, 7.08, 6.22], [4.57, 4.83, 1.9], [6.63, 9.34, 10.3], [6.33, 0.08, 2.33], [2.97, 1.91, 7.57], [10.36, 2.3, 6.99], [1.84, 4.1, 4.51], [8.01, 3.87, 9.04], [0.94, 7.35, 3.78], [5.45, 7.66, 2.89], [6.5, 0.69, 7.81], [0.32, 7.31, 10.22], [5.53, 6.23, 9.71], [0.72, 1.83, 2.05], [1.29, 0.37, 9.78], [4.57, 2.44, 3.98], [9.74, 9.28, 7.84], [9.52, 9.75, 2.03], [3.67, 8.9, 8.81], [0.24, 5.73, 7.31], [1.12, 0.1, 4.92]], "O": [[1.82, 8.91, 4.51], [0.75, 4.01, 6.24], [0.1, 9.78, 6.35], [1.45, 2.19, 3.83], [0.31, 10.71, 3.01], [10.41, 0.47, 0.59], [4.44, 7.07, 8.2], [5.01, 1.94, 7.34], [6.13, 4.65, 8.27], [1.41, 1.46, 6.44], [7.17, 2.02, 9.24], [3.54, 0.55, 4.84], [6.16, 10.34, 6.17], [7.26, 7.16, 3.75], [4.0, 4.94, 10.55], [9.36, 2.96, 10.14], [9.4, 8.28, 0.55], [6.01, 9.49, 3.79], [2.11, 1.07, 0.9], [3.55, 6.73, 2.02], [0.51, 5.19, 3.17], [8.34, 3.21, 4.19], [8.01, 10.17, 8.88], [8.4, 5.33, 2.48], [5.91, 3.54, 2.62], [5.52, 0.19, 0.4], [9.85, 2.99, 1.99], [10.01, 1.33, 5.19], [6.93, 8.64, 1.57], [1.78, 6.93, 7.31], [2.29, 6.09, 4.75], [7.17, 7.49, 9.75], [3.73, 9.08, 6.73], [2.65, 0.05, 8.3], [5.97, 6.28, 1.2], [9.98, 7.2, 8.46], [10.46, 6.74, 5.48], [3.33, 3.83, 3.1], [4.71, 5.63, 6.1], [1.18, 8.07, 1.72], [9.72, 8.2, 3.49], [3.41, 3.16, 5.64], [4.77, 8.1, 10.5], [3.04, 9.98, 10.58], [6.27, 1.28, 4.04], [1.1, 5.26, 9.28], [7.5, 5.16, 10.39], [5.25, 5.73, 3.59], [9.46, 4.09, 7.69], [10.18, 0.77, 8.47], [3.37, 3.93, 8.05], [8.02, 5.68, 5.63], [1.4, 2.41, 8.92], [4.46, 1.29, 2.24], [8.34, 8.52, 6.47], [5.4, 9.95, 8.74], [7.9, 0.04, 0.83], [3.73, 2.18, 10.01], [4.39, 7.96, 4.64], [2.32, 7.61, 10.07], [8.03, 1.65, 6.69], [1.61, 3.6, 0.85], [5.96, 3.49, 5.3], [0.42, 9.27, 9.42], [8.33, 0.17, 3.29], [4.19, 9.27, 2.15], [10.04, 5.83, 0.64]], "Ta": [[8.64, 7.36, 5.08], [4.69, 9.8, 5.2], [2.36, 3.94, 9.92], [4.97, 4.03, 6.88], [8.11, 1.53, 4.74], [3.01, 8.27, 1.09]]}}, "density": {"method": "The volume that VASP's r²SCAN+rVV10 gave after the learned potential's quench.", "known_error": "It was 4% from the measured density (root mean square) in 45 oxide glasses and dense films.", "g_per_cm3": 8.9}, "thermal_conductivity": {"method": "Calculated by the harmonic theory of Allen and Feldman, in r²SCAN+rVV10 without spin, by our plane-wave PAW DFT code. That relaxed the cell's atoms again at its volume, to 0.003 eV/Å, and found its force constants by perturbation theory, at 500 eV and Γ. They were interpolated to 4×4×4 wavevectors, with the long-ranged forces of the Born charges. A mode's diffusivity sums its couplings to the others by the heat flux, and we gave that sum's delta function a Gaussian's standard deviation of 1.1 meV, which is four spacings of the lower half of the modes. The modes have Bose–Einstein statistics, and the structure is frozen at every temperature. Anharmonicity, the long free paths of sound waves, any electrons' heat and a film's interfaces are left out.", "known_error": "It usually reads low, and it failed its check on films. For about 55 bulk oxide glasses at room temperature, it gave a median 0.8 of the measured value, and 0.65 to 1.1 for eight in ten. About a quarter of those were measured as diffusivities, which we multiplied by our own heat capacities. For 19 oxide and nitride films the median was 0.8 too, but that range was 0.5 to 1.6, and it predicted the changes between one laboratory's films no better than assuming none. In–Zn and In–Ga–Zn oxides read 0.45 to 0.75, and no oxide of Hf or Zr could be checked. Other temperatures are nearly unchecked, and the cold values can be much lower still, as Si₃N₄'s was at 100 K.", "at_300_k_w_per_m_k": 0.832, "along_x_y_and_z_at_300_k_w_per_m_k": [0.804, 0.831, 0.863], "by_temperature_w_per_m_k": {"100 K": 0.414, "150 K": 0.566, "200 K": 0.683, "250 K": 0.769, "300 K": 0.832, "400 K": 0.913, "500 K": 0.958, "600 K": 0.985}}, "dielectric_response": {"method": "Perturbation theory in r²SCAN+rVV10 by our DFT code, on a shifted 2×2×2 mesh, with the ions' part from the harmonic modes at Γ. One soft mode can dominate that part in a cell.", "known_error": "These weren't themselves checked against measurements. In 356 oxide cells both constants were a median 2% above those of a method in VASP, whose static constant erred by about 25% against measured oxides. That one was 1.6 to 1.8 times too high for five of nine films with much La or Zr, and only 0.4 to 0.6 of the four highest measured constants, those of Nb₂O₅, SrTa₂O₆, LaLuO₃ and a bismuth borate.", "electronic_dielectric_constant": 4.33, "static_dielectric_constant": 20.1, "mean_born_charges_e": {"Ge": 3.92, "Hf": 5.08, "O": -2.44, "Ta": 5.64}}, "run_times": ["r²SCAN+rVV10 relaxation, perturbation theory with a field and Allen–Feldman sums in our DFT code (99 atoms): 806 s on 16 vCPUs (AMD EPYC)."]}